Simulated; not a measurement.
{"material": "amorphous B₀.₈Ca₀.₂O₁.₄ on 4H-SiC", "family": "amorphous insulators on GaN and silicon carbide", "design": {"channel": "4H-SiC", "host": "B", "guest": "Ca", "share": 0.2, "nitrogen": 0}, "what": "one periodic stack of amorphous B₀.₈Ca₀.₂O₁.₄ and 4H-SiC(0001), with two interfaces", "formula": "Ca10B40C120H24O82Si120", "method": "Quenched from the melt with the learned potential PET-MAD, and partly relaxed in r²SCAN with the channel's inner planes held. The barriers use this stack's line-up, HSE06 edges for the channel, and dielectric-dependent PBE0 edges for the vibrating glass. The channel is two mirrored halves, whose backs are capped with hydrogen and face each other across a gap.", "check_against_measurements": {"summary": "Barriers for holes were compared with 18 photoemission values from three groups, mostly of simple oxides on GaN. A change of insulator within one group's values was 0.63 eV off, against 1.03 eV for predicting no change, but among the metal oxides alone it was hardly better than predicting no change. Barriers for electrons failed the same check (1.6 eV off, no better than no change), and oxynitrides, the interface's own dipole and the other properties are unchecked.", "properties": {"barrier for holes": {"bar": "missed, with an error in a change of 0.63 eV, where 0.5 was allowed and predicting no change gives 1.03", "least_change_taken_as_resolved": "0.65 eV"}}, "failed": {"barrier for electrons": "an error in a change of 1.63 eV, against a bar of 0.50 and 1.60 for predicting no change"}}, "known_limit": "Against 12 measured cases on GaN and SiC, ten of this method's conduction edges were within about 0.8 eV, as often high as low. MgO's was about 3 eV too low, and that of an oxide of Al and Ti 1.5 eV too high. So a change in the barrier for electrons between insulators was no better than predicting none.", "caveats": ["By our own rule, a cell is partly crystallised if its cations' strongest Bragg peak is over half a perfect crystal's. Glassy ones have 0.15 to 0.4 of it, and some lie between.", "The hybrid's gaps of these glasses can miss those of real films by about 2 eV either way. Silica's is 9.9 eV against a measured 8.9 (Afanas'ev and Stesmans, 2000), and MgO's barriers on GaN are 2.3 eV for holes and 0.1 for electrons, against a measured 1.2 and 2.8 (Supardan and colleagues, 2019)."], "quench_ps": 13.8, "partly_crystallised": false, "strongest_bragg_peak_of_the_cations": 0.148, "barriers_ev": {"electrons": 3.66, "holes": 1.83}, "r2scan_gap_at_one_k_point_ev": 1.139, "largest_force_left_ev_angstrom": 0.116, "structure_from_learned_potential": {"lattice_angstrom": [[9.228, 5.328, 0.0], [-9.228, 5.328, 0.0], [0.0, 0.0, 51.392]], "sites_fractional": [["Si", 0.9995, 0.4959, 0.5331], ["Si", 0.1637, 0.8338, 0.5327], ["Si", 0.0027, 0.0058, 0.5324], ["Si", 0.1658, 0.3275, 0.533], ["Si", 0.332, 0.6615, 0.5337], ["Si", 0.3246, 0.1661, 0.534], ["Si", 0.4956, 0.5025, 0.5341], ["Si", 0.6698, 0.8376, 0.5349], ["Si", 0.5022, 0.0098, 0.5342], ["Si", 0.6657, 0.3336, 0.5326], ["Si", 0.8413, 0.6727, 0.5343], ["Si", 0.8371, 0.1734, 0.5328], ["C", 0.1662, 0.6662, 0.5221], ["C", 0.3324, 0.0016, 0.522], ["C", 0.1665, 0.1669, 0.519], ["C", 0.331, 0.4979, 0.5204], ["C", 0.4994, 0.8364, 0.5233], ["C", 0.4969, 0.334, 0.5225], ["C", 0.6688, 0.6682, 0.5229], ["C", 0.833, 0.0032, 0.5216], ["C", 0.6682, 0.1689, 0.5204], ["C", 0.8337, 0.5016, 0.5218], ["C", 0.0003, 0.8367, 0.5203], ["C", 0.0031, 0.3344, 0.5202], ["Si", 0.1666, 0.6662, 0.4846], ["Si", 0.333, 0.0005, 0.4846], ["Si", 0.1669, 0.1668, 0.4835], ["Si", 0.3326, 0.4991, 0.4841], ["Si", 0.5001, 0.8342, 0.4852], ["Si", 0.4988, 0.3334, 0.4848], ["Si", 0.6673, 0.667, 0.4851], ["Si", 0.8331, 0.0005, 0.4845], ["Si", 0.6669, 0.1667, 0.484], ["Si", 0.8333, 0.5004, 0.4846], ["Si", 0.9999, 0.834, 0.484], ["Si", 0.0009, 0.3334, 0.4839], ["C", 0.1667, 0.5, 0.4721], ["C", 0.3333, 0.8333, 0.4721], ["C", 0.1667, 1.0, 0.4721], ["C", 0.3333, 0.3333, 0.4721], ["C", 0.5, 0.6667, 0.4721], ["C", 0.5, 0.1667, 0.4721], ["C", 0.6667, 0.5, 0.4721], ["C", 0.8333, 0.8333, 0.4721], ["C", 0.6667, 1.0, 0.4721], ["C", 0.8333, 0.3333, 0.4721], ["C", 0.0, 0.6667, 0.4721], ["C", 0.0, 0.1667, 0.4721], ["Si", 0.1667, 0.5, 0.4353], ["Si", 0.3333, 0.8333, 0.4353], ["Si", 0.1667, 1.0, 0.4353], ["Si", 0.3333, 0.3333, 0.4353], ["Si", 0.5, 0.6667, 0.4353], ["Si", 0.5, 0.1667, 0.4353], ["Si", 0.6667, 0.5, 0.4353], ["Si", 0.8333, 0.8333, 0.4353], ["Si", 0.6667, 1.0, 0.4353], ["Si", 0.8333, 0.3333, 0.4353], ["Si", 0.0, 0.6667, 0.4353], ["Si", 0.0, 0.1667, 0.4353], ["C", 0.1667, 0.6667, 0.423], ["C", 0.3333, 0.0, 0.423], ["C", 0.1667, 0.1667, 0.423], ["C", 0.3333, 0.5, 0.423], ["C", 0.5, 0.8333, 0.423], ["C", 0.5, 0.3333, 0.423], ["C", 0.6667, 0.6667, 0.423], ["C", 0.8333, 0.0, 0.423], ["C", 0.6667, 0.1667, 0.423], ["C", 0.8333, 0.5, 0.423], ["C", 0.0, 0.8333, 0.423], ["C", 0.0, 0.3333, 0.423], ["Si", 0.1667, 0.6667, 0.3863], ["Si", 0.3333, 0.0, 0.3863], ["Si", 0.1667, 0.1667, 0.3863], ["Si", 0.3333, 0.5, 0.3863], ["Si", 0.5, 0.8333, 0.3863], ["Si", 0.5, 0.3333, 0.3863], ["Si", 0.6667, 0.6667, 0.3863], ["Si", 0.8333, 0.0, 0.3863], ["Si", 0.6667, 0.1667, 0.3863], ["Si", 0.8333, 0.5, 0.3863], ["Si", 0.0, 0.8333, 0.3863], ["Si", 0.0, 0.3333, 0.3863], ["C", 1.0, 0.5, 0.3741], ["C", 0.1667, 0.8333, 0.3741], ["C", 0.0, 0.0, 0.3741], ["C", 0.1667, 0.3333, 0.3741], ["C", 0.3333, 0.6667, 0.3741], ["C", 0.3333, 0.1667, 0.3741], ["C", 0.5, 0.5, 0.3741], ["C", 0.6667, 0.8333, 0.3741], ["C", 0.5, 1.0, 0.3741], ["C", 0.6667, 0.3333, 0.3741], ["C", 0.8333, 0.6667, 0.3741], ["C", 0.8333, 0.1667, 0.3741], ["Si", 1.0, 0.5, 0.3373], ["Si", 0.1667, 0.8333, 0.3373], ["Si", 0.0, 0.0, 0.3373], ["Si", 0.1667, 0.3333, 0.3373], ["Si", 0.3333, 0.6667, 0.3373], ["Si", 0.3333, 0.1667, 0.3373], ["Si", 0.5, 0.5, 0.3373], ["Si", 0.6667, 0.8333, 0.3373], ["Si", 0.5, 1.0, 0.3373], ["Si", 0.6667, 0.3333, 0.3373], ["Si", 0.8333, 0.6667, 0.3373], ["Si", 0.8333, 0.1667, 0.3373], ["C", 0.1667, 0.6667, 0.325], ["C", 0.3333, 0.0, 0.325], ["C", 0.1667, 0.1667, 0.325], ["C", 0.3333, 0.5, 0.325], ["C", 0.5, 0.8333, 0.325], ["C", 0.5, 0.3333, 0.325], ["C", 0.6667, 0.6667, 0.325], ["C", 0.8333, 0.0, 0.325], ["C", 0.6667, 0.1667, 0.325], ["C", 0.8333, 0.5, 0.325], ["C", 0.0, 0.8333, 0.325], ["C", 0.0, 0.3333, 0.325], ["H", 0.1667, 0.6667, 0.3042], ["H", 0.3333, 0.0, 0.3042], ["H", 0.1667, 0.1667, 0.3042], ["H", 0.3333, 0.5, 0.3042], ["H", 0.5, 0.8333, 0.3042], ["H", 0.5, 0.3333, 0.3042], ["H", 0.6667, 0.6667, 0.3042], ["H", 0.8333, 0.0, 0.3042], ["H", 0.6667, 0.1667, 0.3042], ["H", 0.8333, 0.5, 0.3042], ["H", 0.0, 0.8333, 0.3042], ["H", 0.0, 0.3333, 0.3042], ["Si", 0.9984, 0.5016, 0.0011], ["Si", 0.1705, 0.8404, 0.9992], ["Si", 0.9972, 0.9968, 0.0003], ["Si", 0.1618, 0.3313, 0.0005], ["Si", 0.3375, 0.6735, 0.9996], ["Si", 0.3359, 0.1695, 0.0018], ["Si", 0.502, 0.4964, 0.0006], ["Si", 0.6692, 0.8325, 0.9996], ["Si", 0.5008, 0.9951, 0.0021], ["Si", 0.6628, 0.33, 0.0016], ["Si", 0.8377, 0.6617, 0.9999], ["Si", 0.8393, 0.1697, 0.0007], ["C", 0.1681, 0.6705, 0.0113], ["C", 0.3355, 0.0017, 0.0126], ["C", 0.1656, 0.1653, 0.012], ["C", 0.3336, 0.501, 0.0103], ["C", 0.5032, 0.8313, 0.0135], ["C", 0.5003, 0.3329, 0.0146], ["C", 0.6701, 0.6652, 0.0111], ["C", 0.8337, 0.0006, 0.0124], ["C", 0.6688, 0.1655, 0.0117], ["C", 0.8306, 0.4957, 0.0131], ["C", 0.0008, 0.832, 0.0119], ["C", 0.0007, 0.3366, 0.0133], ["Si", 0.1672, 0.6678, 0.0487], ["Si", 0.3332, 0.0, 0.0493], ["Si", 0.1663, 0.1664, 0.049], ["Si", 0.3334, 0.5004, 0.0484], ["Si", 0.5006, 0.8326, 0.0495], ["Si", 0.5002, 0.3335, 0.0502], ["Si", 0.6675, 0.6664, 0.0486], ["Si", 0.8331, 1.0, 0.0491], ["Si", 0.6673, 0.1666, 0.0491], ["Si", 0.8324, 0.4993, 0.0495], ["Si", 0.0002, 0.833, 0.0489], ["Si", 0.0, 0.334, 0.0495], ["C", 0.1667, 0.5, 0.0611], ["C", 0.3333, 0.8333, 0.0611], ["C", 0.1667, 1.0, 0.0611], ["C", 0.3333, 0.3333, 0.0611], ["C", 0.5, 0.6667, 0.0611], ["C", 0.5, 0.1667, 0.0611], ["C", 0.6667, 0.5, 0.0611], ["C", 0.8333, 0.8333, 0.0611], ["C", 0.6667, 1.0, 0.0611], ["C", 0.8333, 0.3333, 0.0611], ["C", 0.0, 0.6667, 0.0611], ["C", 0.0, 0.1667, 0.0611], ["Si", 0.1667, 0.5, 0.098], ["Si", 0.3333, 0.8333, 0.098], ["Si", 0.1667, 1.0, 0.098], ["Si", 0.3333, 0.3333, 0.098], ["Si", 0.5, 0.6667, 0.098], ["Si", 0.5, 0.1667, 0.098], ["Si", 0.6667, 0.5, 0.098], ["Si", 0.8333, 0.8333, 0.098], ["Si", 0.6667, 1.0, 0.098], ["Si", 0.8333, 0.3333, 0.098], ["Si", 0.0, 0.6667, 0.098], ["Si", 0.0, 0.1667, 0.098], ["C", 0.1667, 0.6667, 0.1103], ["C", 0.3333, 0.0, 0.1103], ["C", 0.1667, 0.1667, 0.1103], ["C", 0.3333, 0.5, 0.1103], ["C", 0.5, 0.8333, 0.1103], ["C", 0.5, 0.3333, 0.1103], ["C", 0.6667, 0.6667, 0.1103], ["C", 0.8333, 0.0, 0.1103], ["C", 0.6667, 0.1667, 0.1103], ["C", 0.8333, 0.5, 0.1103], ["C", 0.0, 0.8333, 0.1103], ["C", 0.0, 0.3333, 0.1103], ["Si", 0.1667, 0.6667, 0.147], ["Si", 0.3333, 0.0, 0.147], ["Si", 0.1667, 0.1667, 0.147], ["Si", 0.3333, 0.5, 0.147], ["Si", 0.5, 0.8333, 0.147], ["Si", 0.5, 0.3333, 0.147], ["Si", 0.6667, 0.6667, 0.147], ["Si", 0.8333, 0.0, 0.147], ["Si", 0.6667, 0.1667, 0.147], ["Si", 0.8333, 0.5, 0.147], ["Si", 0.0, 0.8333, 0.147], ["Si", 0.0, 0.3333, 0.147], ["C", 1.0, 0.5, 0.1591], ["C", 0.1667, 0.8333, 0.1591], ["C", 0.0, 0.0, 0.1591], ["C", 0.1667, 0.3333, 0.1591], ["C", 0.3333, 0.6667, 0.1591], ["C", 0.3333, 0.1667, 0.1591], ["C", 0.5, 0.5, 0.1591], ["C", 0.6667, 0.8333, 0.1591], ["C", 0.5, 1.0, 0.1591], ["C", 0.6667, 0.3333, 0.1591], ["C", 0.8333, 0.6667, 0.1591], ["C", 0.8333, 0.1667, 0.1591], ["Si", 1.0, 0.5, 0.196], ["Si", 0.1667, 0.8333, 0.196], ["Si", 0.0, 0.0, 0.196], ["Si", 0.1667, 0.3333, 0.196], ["Si", 0.3333, 0.6667, 0.196], ["Si", 0.3333, 0.1667, 0.196], ["Si", 0.5, 0.5, 0.196], ["Si", 0.6667, 0.8333, 0.196], ["Si", 0.5, 1.0, 0.196], ["Si", 0.6667, 0.3333, 0.196], ["Si", 0.8333, 0.6667, 0.196], ["Si", 0.8333, 0.1667, 0.196], ["C", 0.1667, 0.6667, 0.2082], ["C", 0.3333, 0.0, 0.2082], ["C", 0.1667, 0.1667, 0.2082], ["C", 0.3333, 0.5, 0.2082], ["C", 0.5, 0.8333, 0.2082], ["C", 0.5, 0.3333, 0.2082], ["C", 0.6667, 0.6667, 0.2082], ["C", 0.8333, 0.0, 0.2082], ["C", 0.6667, 0.1667, 0.2082], ["C", 0.8333, 0.5, 0.2082], ["C", 0.0, 0.8333, 0.2082], ["C", 0.0, 0.3333, 0.2082], ["H", 0.1667, 0.6667, 0.2291], ["H", 0.3333, 0.0, 0.2291], ["H", 0.1667, 0.1667, 0.2291], ["H", 0.3333, 0.5, 0.2291], ["H", 0.5, 0.8333, 0.2291], ["H", 0.5, 0.3333, 0.2291], ["H", 0.6667, 0.6667, 0.2291], ["H", 0.8333, 0.0, 0.2291], ["H", 0.6667, 0.1667, 0.2291], ["H", 0.8333, 0.5, 0.2291], ["H", 0.0, 0.8333, 0.2291], ["H", 0.0, 0.3333, 0.2291], ["O", 0.9227, 0.134, 0.6198], ["O", 0.9737, 0.9596, 0.632], ["O", 0.4861, 0.7013, 0.6433], ["O", 0.3541, 0.7088, 0.968], ["B", 0.4981, 0.3264, 0.967], ["O", 0.1554, 0.9015, 0.6423], ["O", 0.4976, 0.9738, 0.9706], ["O", 0.7486, 0.8114, 0.6772], ["O", 0.6926, 0.5427, 0.7436], ["O", 0.5823, 0.342, 0.8433], ["O", 0.086, 0.4805, 0.9164], ["B", 0.0111, 0.8468, 0.6296], ["B", 0.259, 0.0351, 0.814], ["O", 0.6453, 0.7095, 0.8401], ["B", 0.6842, 0.0808, 0.6824], ["O", 0.932, 0.764, 0.8269], ["B", 0.0601, 0.5929, 0.9153], ["B", 0.0164, 0.0789, 0.6168], ["O", 0.9594, 0.602, 0.7135], ["B", 0.9992, 0.2473, 0.9556], ["O", 0.0892, 0.6622, 0.656], ["B", 0.461, 0.693, 0.6181], ["Ca", 0.6505, 0.6288, 0.6462], ["O", 0.256, 0.948, 0.8862], ["B", 0.958, 0.9201, 0.9451], ["O", 0.5089, 0.0527, 0.566], ["O", 0.8192, 0.291, 0.9129], ["O", 0.8806, 0.6945, 0.5659], ["O", 0.9568, 0.6047, 0.9297], ["O", 0.7193, 0.1499, 0.6285], ["O", 0.5311, 0.8191, 0.602], ["O", 0.4743, 0.5131, 0.5657], ["O", 0.0763, 0.9281, 0.9328], ["O", 0.6865, 0.1866, 0.6957], ["O", 0.9869, 0.9912, 0.969], ["O", 0.9837, 0.5087, 0.9694], ["O", 0.7081, 0.1559, 0.8728], ["B", 0.5656, 0.1191, 0.874], ["B", 0.8244, 0.2407, 0.8878], ["Ca", 0.8474, 0.7301, 0.7088], ["O", 0.7025, 0.6754, 0.7852], ["B", 0.057, 0.8167, 0.8395], ["O", 0.6853, 0.8489, 0.566], ["O", 0.6892, 0.3062, 0.7412], ["B", 0.5455, 0.6842, 0.8562], ["O", 0.3847, 0.159, 0.8187], ["O", 0.8276, 0.8524, 0.9339], ["O", 0.8752, 0.1571, 0.771], ["O", 0.1612, 0.296, 0.5645], ["B", 0.4441, 0.9546, 0.6581], ["B", 0.1944, 0.9346, 0.9439], ["O", 0.1279, 0.3146, 0.9693], ["O", 0.9046, 0.7088, 0.6417], ["O", 0.6253, 0.3169, 0.9692], ["O", 0.8625, 0.1863, 0.9685], ["Ca", 0.8339, 0.1806, 0.7284], ["B", 0.9491, 0.612, 0.6487], ["B", 0.5924, 0.1724, 0.6288], ["B", 0.9821, 0.3279, 0.9119], ["B", 0.6855, 0.7761, 0.9435], ["B", 0.3933, 0.5643, 0.5782], ["B", 0.4401, 0.8431, 0.9556], ["O", 0.5027, 0.1014, 0.8991], ["O", 0.8029, 0.0583, 0.6823], ["O", 0.1844, 0.8652, 0.9675], ["B", 0.7064, 0.4184, 0.7533], ["O", 0.0249, 0.03, 0.5636], ["O", 0.073, 0.9223, 0.7054], ["O", 0.0391, 0.8238, 0.6027], ["O", 0.1422, 0.141, 0.6024], ["O", 0.7204, 0.7718, 0.6084], ["B", 0.9915, 0.5035, 0.7146], ["O", 0.0115, 0.0797, 0.8], ["O", 0.2024, 0.025, 0.7893], ["O", 0.4595, 0.0338, 0.6363], ["O", 0.1038, 0.1477, 0.7617], ["O", 0.3306, 0.6331, 0.5652], ["B", 0.7783, 0.9231, 0.6939], ["B", 0.196, 0.0324, 0.7046], ["B", 0.7119, 0.4068, 0.6577], ["O", 0.4716, 0.8611, 0.9308], ["O", 0.8605, 0.647, 0.9684], ["O", 0.9098, 0.3382, 0.6033], ["B", 0.7053, 0.5784, 0.7701], ["O", 0.3212, 0.1425, 0.7052], ["B", 0.6504, 0.8101, 0.5918], ["O", 0.7234, 0.462, 0.7802], ["O", 0.4848, 0.0913, 0.8528], ["O", 0.3663, 0.2002, 0.97], ["O", 0.8489, 0.2046, 0.5645], ["B", 0.4891, 0.2051, 0.8381], ["O", 0.6692, 0.8315, 0.9684], ["O", 0.5631, 0.9685, 0.6707], ["O", 0.792, 0.9218, 0.7195], ["O", 0.2907, 0.159, 0.5657], ["O", 0.5772, 0.6707, 0.9316], ["O", 0.8548, 0.4672, 0.6502], ["Ca", 0.811, 0.8679, 0.8091], ["Ca", 0.3781, 0.6354, 0.9135], ["B", 0.9192, 0.3387, 0.577], ["O", 0.3255, 0.006, 0.9312], ["B", 0.8515, 0.2109, 0.6166], ["O", 0.1455, 0.8284, 0.5647], ["B", 0.0123, 0.7798, 0.5779], ["O", 0.9657, 0.28, 0.8848], ["O", 0.9893, 0.4708, 0.5648], ["B", 0.1551, 0.8049, 0.8833], ["Ca", 0.7202, 0.5402, 0.8226], ["O", 0.5523, 0.1999, 0.6032], ["O", 0.0028, 0.2378, 0.9298], ["Ca", 0.5576, 0.2882, 0.7038], ["O", 0.0164, 0.4017, 0.7185], ["B", 0.5784, 0.1899, 0.5778], ["B", 0.931, 0.5846, 0.9555], ["Ca", 0.6383, 0.1127, 0.9361], ["B", 0.1194, 0.0819, 0.7834], ["O", 0.3138, 0.8543, 0.6676], ["B", 0.185, 0.8075, 0.6551], ["O", 0.6583, 0.3169, 0.5645], ["O", 0.6058, 0.2792, 0.6476], ["Ca", 0.2912, 0.0156, 0.6026], ["O", 0.1598, 0.7123, 0.9018], ["O", 0.3888, 0.5609, 0.6048], ["O", 0.4498, 0.6609, 0.8726], ["O", 0.0584, 0.7526, 0.8638], ["B", 0.1512, 0.1606, 0.574], ["O", 0.1904, 0.9314, 0.8326], ["B", 0.984, 0.1414, 0.7754], ["O", 0.6727, 0.4772, 0.6753], ["B", 0.3557, 0.0155, 0.905], ["Ca", 0.7146, 0.9289, 0.6408], ["O", 0.5057, 0.4581, 0.9693]]}, "structure_after_r2scan": {"lattice_angstrom": [[9.228, 5.328, 0.0], [-9.228, 5.328, 0.0], [0.0, 0.0, 51.392]], "sites_fractional": [["Si", 0.9988, 0.4939, 0.533], ["Si", 0.1638, 0.8322, 0.5322], ["Si", 0.0027, 0.0043, 0.5321], ["Si", 0.1661, 0.3259, 0.5329], ["Si", 0.3314, 0.6601, 0.5335], ["Si", 0.3254, 0.1646, 0.5336], ["Si", 0.4958, 0.502, 0.5338], ["Si", 0.6708, 0.8363, 0.5347], ["Si", 0.5018, 0.0081, 0.5342], ["Si", 0.6648, 0.3319, 0.5327], ["Si", 0.8409, 0.6708, 0.5338], ["Si", 0.8365, 0.1716, 0.5324], ["C", 0.1658, 0.6645, 0.5219], ["C", 0.3326, 0.0, 0.5217], ["C", 0.1668, 0.1657, 0.5188], ["C", 0.3308, 0.4968, 0.5201], ["C", 0.4997, 0.8352, 0.5234], ["C", 0.4972, 0.3335, 0.5223], ["C", 0.6688, 0.667, 0.5226], ["C", 0.8332, 0.002, 0.5213], ["C", 0.6676, 0.1675, 0.5204], ["C", 0.833, 0.4996, 0.5217], ["C", 0.0003, 0.8355, 0.52], ["C", 0.0033, 0.333, 0.52], ["Si", 0.1664, 0.6657, 0.4846], ["Si", 0.3331, 0.0001, 0.4846], ["Si", 0.1669, 0.1667, 0.4835], ["Si", 0.3324, 0.4987, 0.4841], ["Si", 0.5, 0.834, 0.4853], ["Si", 0.4988, 0.3334, 0.4849], ["Si", 0.6673, 0.6667, 0.4851], ["Si", 0.8333, 0.0005, 0.4845], ["Si", 0.6667, 0.1664, 0.4841], ["Si", 0.833, 0.4999, 0.4846], ["Si", 0.9999, 0.8339, 0.484], ["Si", 0.0011, 0.3332, 0.484], ["C", 0.1667, 0.5, 0.4721], ["C", 0.3333, 0.8333, 0.4721], ["C", 0.1667, 1.0, 0.4721], ["C", 0.3333, 0.3333, 0.4721], ["C", 0.5, 0.6667, 0.4721], ["C", 0.5, 0.1667, 0.4721], ["C", 0.6667, 0.5, 0.4721], ["C", 0.8333, 0.8333, 0.4721], ["C", 0.6667, 1.0, 0.4721], ["C", 0.8333, 0.3333, 0.4721], ["C", 0.0, 0.6667, 0.4721], ["C", 0.0, 0.1667, 0.4721], ["Si", 0.1667, 0.5, 0.4353], ["Si", 0.3333, 0.8333, 0.4353], ["Si", 0.1667, 1.0, 0.4353], ["Si", 0.3333, 0.3333, 0.4353], ["Si", 0.5, 0.6667, 0.4353], ["Si", 0.5, 0.1667, 0.4353], ["Si", 0.6667, 0.5, 0.4353], ["Si", 0.8333, 0.8333, 0.4353], ["Si", 0.6667, 1.0, 0.4353], ["Si", 0.8333, 0.3333, 0.4353], ["Si", 0.0, 0.6667, 0.4353], ["Si", 0.0, 0.1667, 0.4353], ["C", 0.1667, 0.6667, 0.423], ["C", 0.3333, 0.0, 0.423], ["C", 0.1667, 0.1667, 0.423], ["C", 0.3333, 0.5, 0.423], ["C", 0.5, 0.8333, 0.423], ["C", 0.5, 0.3333, 0.423], ["C", 0.6667, 0.6667, 0.423], ["C", 0.8333, 0.0, 0.423], ["C", 0.6667, 0.1667, 0.423], ["C", 0.8333, 0.5, 0.423], ["C", 0.0, 0.8333, 0.423], ["C", 0.0, 0.3333, 0.423], ["Si", 0.1667, 0.6667, 0.3863], ["Si", 0.3333, 0.0, 0.3863], ["Si", 0.1667, 0.1667, 0.3863], ["Si", 0.3333, 0.5, 0.3863], ["Si", 0.5, 0.8333, 0.3863], ["Si", 0.5, 0.3333, 0.3863], ["Si", 0.6667, 0.6667, 0.3863], ["Si", 0.8333, 0.0, 0.3863], ["Si", 0.6667, 0.1667, 0.3863], ["Si", 0.8333, 0.5, 0.3863], ["Si", 0.0, 0.8333, 0.3863], ["Si", 0.0, 0.3333, 0.3863], ["C", 1.0, 0.5, 0.3741], ["C", 0.1667, 0.8333, 0.3741], ["C", 0.0, 0.0, 0.3741], ["C", 0.1667, 0.3333, 0.3741], ["C", 0.3333, 0.6667, 0.3741], ["C", 0.3333, 0.1667, 0.3741], ["C", 0.5, 0.5, 0.3741], ["C", 0.6667, 0.8333, 0.3741], ["C", 0.5, 1.0, 0.3741], ["C", 0.6667, 0.3333, 0.3741], ["C", 0.8333, 0.6667, 0.3741], ["C", 0.8333, 0.1667, 0.3741], ["Si", 1.0, 0.5, 0.3373], ["Si", 0.1667, 0.8333, 0.3373], ["Si", 0.0, 0.0, 0.3373], ["Si", 0.1667, 0.3333, 0.3373], ["Si", 0.3333, 0.6667, 0.3373], ["Si", 0.3333, 0.1667, 0.3373], ["Si", 0.5, 0.5, 0.3373], ["Si", 0.6667, 0.8333, 0.3373], ["Si", 0.5, 1.0, 0.3373], ["Si", 0.6667, 0.3333, 0.3373], ["Si", 0.8333, 0.6667, 0.3373], ["Si", 0.8333, 0.1667, 0.3373], ["C", 0.1667, 0.6667, 0.325], ["C", 0.3333, 0.0, 0.325], ["C", 0.1667, 0.1667, 0.325], ["C", 0.3333, 0.5, 0.325], ["C", 0.5, 0.8333, 0.325], ["C", 0.5, 0.3333, 0.325], ["C", 0.6667, 0.6667, 0.325], ["C", 0.8333, 0.0, 0.325], ["C", 0.6667, 0.1667, 0.325], ["C", 0.8333, 0.5, 0.325], ["C", 0.0, 0.8333, 0.325], ["C", 0.0, 0.3333, 0.325], ["H", 0.1667, 0.6667, 0.3042], ["H", 0.3333, 0.0, 0.3042], ["H", 0.1667, 0.1667, 0.3042], ["H", 0.3333, 0.5, 0.3042], ["H", 0.5, 0.8333, 0.3042], ["H", 0.5, 0.3333, 0.3042], ["H", 0.6667, 0.6667, 0.3042], ["H", 0.8333, 0.0, 0.3042], ["H", 0.6667, 0.1667, 0.3042], ["H", 0.8333, 0.5, 0.3042], ["H", 0.0, 0.8333, 0.3042], ["H", 0.0, 0.3333, 0.3042], ["Si", 0.9974, 0.5017, 0.0005], ["Si", 0.1689, 0.8397, 0.9991], ["Si", 0.9965, 0.9969, 0.0], ["Si", 0.1608, 0.3309, 0.9997], ["Si", 0.3365, 0.6734, 0.999], ["Si", 0.3347, 0.169, 0.0013], ["Si", 0.5012, 0.4969, 0.0001], ["Si", 0.6683, 0.8322, 0.9993], ["Si", 0.4997, 0.995, 0.0017], ["Si", 0.6626, 0.3301, 0.0012], ["Si", 0.8366, 0.6623, 0.9998], ["Si", 0.8383, 0.1693, 0.0003], ["C", 0.1672, 0.67, 0.011], ["C", 0.3347, 0.0015, 0.0123], ["C", 0.1649, 0.1655, 0.0117], ["C", 0.3326, 0.5008, 0.0098], ["C", 0.5024, 0.8312, 0.0132], ["C", 0.4997, 0.333, 0.0143], ["C", 0.669, 0.6652, 0.011], ["C", 0.8329, 0.0004, 0.0122], ["C", 0.668, 0.1654, 0.0115], ["C", 0.83, 0.4959, 0.0129], ["C", 0.0, 0.8325, 0.0119], ["C", 0.0001, 0.3369, 0.0128], ["Si", 0.1669, 0.6676, 0.0485], ["Si", 0.3331, 0.0, 0.0492], ["Si", 0.1662, 0.1663, 0.0488], ["Si", 0.3331, 0.5003, 0.0483], ["Si", 0.5005, 0.8325, 0.0493], ["Si", 0.5002, 0.3334, 0.05], ["Si", 0.6672, 0.6663, 0.0485], ["Si", 0.8329, 0.9999, 0.0489], ["Si", 0.6673, 0.1665, 0.049], ["Si", 0.8322, 0.499, 0.0493], ["Si", 1.0, 0.833, 0.0488], ["Si", 0.9999, 0.3341, 0.0492], ["C", 0.1667, 0.5, 0.0611], ["C", 0.3333, 0.8333, 0.0611], ["C", 0.1667, 1.0, 0.0611], ["C", 0.3333, 0.3333, 0.0611], ["C", 0.5, 0.6667, 0.0611], ["C", 0.5, 0.1667, 0.0611], ["C", 0.6667, 0.5, 0.0611], ["C", 0.8333, 0.8333, 0.0611], ["C", 0.6667, 1.0, 0.0611], ["C", 0.8333, 0.3333, 0.0611], ["C", 0.0, 0.6667, 0.0611], ["C", 0.0, 0.1667, 0.0611], ["Si", 0.1667, 0.5, 0.098], ["Si", 0.3333, 0.8333, 0.098], ["Si", 0.1667, 1.0, 0.098], ["Si", 0.3333, 0.3333, 0.098], ["Si", 0.5, 0.6667, 0.098], ["Si", 0.5, 0.1667, 0.098], ["Si", 0.6667, 0.5, 0.098], ["Si", 0.8333, 0.8333, 0.098], ["Si", 0.6667, 1.0, 0.098], ["Si", 0.8333, 0.3333, 0.098], ["Si", 0.0, 0.6667, 0.098], ["Si", 0.0, 0.1667, 0.098], ["C", 0.1667, 0.6667, 0.1103], ["C", 0.3333, 0.0, 0.1103], ["C", 0.1667, 0.1667, 0.1103], ["C", 0.3333, 0.5, 0.1103], ["C", 0.5, 0.8333, 0.1103], ["C", 0.5, 0.3333, 0.1103], ["C", 0.6667, 0.6667, 0.1103], ["C", 0.8333, 0.0, 0.1103], ["C", 0.6667, 0.1667, 0.1103], ["C", 0.8333, 0.5, 0.1103], ["C", 0.0, 0.8333, 0.1103], ["C", 0.0, 0.3333, 0.1103], ["Si", 0.1667, 0.6667, 0.147], ["Si", 0.3333, 0.0, 0.147], ["Si", 0.1667, 0.1667, 0.147], ["Si", 0.3333, 0.5, 0.147], ["Si", 0.5, 0.8333, 0.147], ["Si", 0.5, 0.3333, 0.147], ["Si", 0.6667, 0.6667, 0.147], ["Si", 0.8333, 0.0, 0.147], ["Si", 0.6667, 0.1667, 0.147], ["Si", 0.8333, 0.5, 0.147], ["Si", 0.0, 0.8333, 0.147], ["Si", 0.0, 0.3333, 0.147], ["C", 1.0, 0.5, 0.1591], ["C", 0.1667, 0.8333, 0.1591], ["C", 0.0, 0.0, 0.1591], ["C", 0.1667, 0.3333, 0.1591], ["C", 0.3333, 0.6667, 0.1591], ["C", 0.3333, 0.1667, 0.1591], ["C", 0.5, 0.5, 0.1591], ["C", 0.6667, 0.8333, 0.1591], ["C", 0.5, 1.0, 0.1591], ["C", 0.6667, 0.3333, 0.1591], ["C", 0.8333, 0.6667, 0.1591], ["C", 0.8333, 0.1667, 0.1591], ["Si", 1.0, 0.5, 0.196], ["Si", 0.1667, 0.8333, 0.196], ["Si", 0.0, 0.0, 0.196], ["Si", 0.1667, 0.3333, 0.196], ["Si", 0.3333, 0.6667, 0.196], ["Si", 0.3333, 0.1667, 0.196], ["Si", 0.5, 0.5, 0.196], ["Si", 0.6667, 0.8333, 0.196], ["Si", 0.5, 1.0, 0.196], ["Si", 0.6667, 0.3333, 0.196], ["Si", 0.8333, 0.6667, 0.196], ["Si", 0.8333, 0.1667, 0.196], ["C", 0.1667, 0.6667, 0.2082], ["C", 0.3333, 0.0, 0.2082], ["C", 0.1667, 0.1667, 0.2082], ["C", 0.3333, 0.5, 0.2082], ["C", 0.5, 0.8333, 0.2082], ["C", 0.5, 0.3333, 0.2082], ["C", 0.6667, 0.6667, 0.2082], ["C", 0.8333, 0.0, 0.2082], ["C", 0.6667, 0.1667, 0.2082], ["C", 0.8333, 0.5, 0.2082], ["C", 0.0, 0.8333, 0.2082], ["C", 0.0, 0.3333, 0.2082], ["H", 0.1667, 0.6667, 0.2291], ["H", 0.3333, 0.0, 0.2291], ["H", 0.1667, 0.1667, 0.2291], ["H", 0.3333, 0.5, 0.2291], ["H", 0.5, 0.8333, 0.2291], ["H", 0.5, 0.3333, 0.2291], ["H", 0.6667, 0.6667, 0.2291], ["H", 0.8333, 0.0, 0.2291], ["H", 0.6667, 0.1667, 0.2291], ["H", 0.8333, 0.5, 0.2291], ["H", 0.0, 0.8333, 0.2291], ["H", 0.0, 0.3333, 0.2291], ["O", 0.9293, 0.1254, 0.6198], ["O", 0.9821, 0.9528, 0.6326], ["O", 0.4955, 0.6962, 0.6425], ["O", 0.3534, 0.7085, 0.9674], ["B", 0.4974, 0.3265, 0.9668], ["O", 0.1584, 0.8822, 0.6409], ["O", 0.4967, 0.974, 0.9702], ["O", 0.75, 0.785, 0.6751], ["O", 0.7025, 0.595, 0.7448], ["O", 0.5807, 0.4352, 0.8472], ["O", 0.083, 0.4892, 0.9158], ["B", 0.014, 0.8364, 0.6293], ["B", 0.2607, 0.1165, 0.819], ["O", 0.6186, 0.7565, 0.8366], ["B", 0.673, 0.045, 0.6881], ["O", 0.9296, 0.8482, 0.8298], ["B", 0.0543, 0.6004, 0.9137], ["B", 0.024, 0.0721, 0.6173], ["O", 0.9194, 0.5274, 0.7157], ["B", 0.9969, 0.2498, 0.9549], ["O", 0.0818, 0.6385, 0.6536], ["B", 0.4637, 0.6862, 0.6175], ["Ca", 0.6489, 0.6091, 0.6445], ["O", 0.2692, 0.9518, 0.8857], ["B", 0.9572, 0.9216, 0.9449], ["O", 0.5076, 0.051, 0.566], ["O", 0.8149, 0.3044, 0.9137], ["O", 0.8811, 0.6905, 0.5652], ["O", 0.9597, 0.6173, 0.9297], ["O", 0.7216, 0.1337, 0.6264], ["O", 0.5336, 0.8094, 0.6007], ["O", 0.474, 0.5137, 0.5653], ["O", 0.0759, 0.9309, 0.9326], ["O", 0.6751, 0.1295, 0.707], ["O", 0.986, 0.9926, 0.9687], ["O", 0.9812, 0.5097, 0.9686], ["O", 0.704, 0.2146, 0.871], ["B", 0.563, 0.1766, 0.8761], ["B", 0.8181, 0.2678, 0.8876], ["Ca", 0.8443, 0.6844, 0.7059], ["O", 0.7391, 0.7483, 0.7848], ["B", 0.0542, 0.8882, 0.8416], ["O", 0.6927, 0.8476, 0.5656], ["O", 0.6126, 0.3295, 0.7446], ["B", 0.5238, 0.7123, 0.8542], ["O", 0.3755, 0.2478, 0.8247], ["O", 0.8273, 0.8555, 0.9334], ["O", 0.8242, 0.1003, 0.7749], ["O", 0.1631, 0.2931, 0.5643], ["B", 0.4434, 0.935, 0.6567], ["B", 0.1915, 0.9333, 0.9439], ["O", 0.1263, 0.3139, 0.9684], ["O", 0.9035, 0.6968, 0.6403], ["O", 0.6243, 0.316, 0.9687], ["O", 0.8601, 0.1863, 0.9679], ["Ca", 0.859, 0.1122, 0.7293], ["B", 0.9427, 0.5955, 0.6466], ["B", 0.5934, 0.1519, 0.6288], ["B", 0.9764, 0.3371, 0.9116], ["B", 0.6852, 0.7765, 0.943], ["B", 0.3891, 0.5603, 0.5779], ["B", 0.4404, 0.8435, 0.9552], ["O", 0.5058, 0.116, 0.9009], ["O", 0.7932, 0.0243, 0.6843], ["O", 0.1795, 0.8619, 0.9673], ["B", 0.6618, 0.4519, 0.7557], ["O", 0.0267, 0.0282, 0.5632], ["O", 0.0795, 0.8533, 0.6984], ["O", 0.0375, 0.8182, 0.6019], ["O", 0.1472, 0.1341, 0.6022], ["O", 0.7263, 0.7665, 0.6077], ["B", 0.9625, 0.4415, 0.7218], ["O", 0.0253, 0.1458, 0.8034], ["O", 0.2208, 0.0992, 0.7927], ["O", 0.4613, 0.0089, 0.6339], ["O", 0.0724, 0.1559, 0.7622], ["O", 0.3259, 0.6282, 0.5648], ["B", 0.7876, 0.8908, 0.693], ["B", 0.1977, 0.97, 0.6995], ["B", 0.7066, 0.3841, 0.6577], ["O", 0.4718, 0.8618, 0.9303], ["O", 0.8586, 0.6496, 0.9682], ["O", 0.9187, 0.3302, 0.6031], ["B", 0.7156, 0.6356, 0.771], ["O", 0.3173, 0.0864, 0.7004], ["B", 0.6559, 0.8052, 0.5913], ["O", 0.6884, 0.5011, 0.7826], ["O", 0.4759, 0.187, 0.8593], ["O", 0.3653, 0.2006, 0.9695], ["O", 0.8481, 0.2017, 0.564], ["B", 0.4829, 0.299, 0.8436], ["O", 0.6667, 0.8297, 0.968], ["O", 0.5637, 0.9659, 0.6708], ["O", 0.825, 0.8889, 0.7177], ["O", 0.292, 0.1553, 0.5652], ["O", 0.5787, 0.6718, 0.9306], ["O", 0.8419, 0.4514, 0.6463], ["Ca", 0.7929, 0.9332, 0.8096], ["Ca", 0.3778, 0.6345, 0.9135], ["B", 0.9219, 0.3345, 0.5768], ["O", 0.3221, 0.002, 0.9313], ["B", 0.8575, 0.2012, 0.6161], ["O", 0.1457, 0.8259, 0.5641], ["B", 0.012, 0.7752, 0.5773], ["O", 0.9548, 0.2931, 0.8841], ["O", 0.9885, 0.4666, 0.5646], ["B", 0.1488, 0.8193, 0.8812], ["Ca", 0.7306, 0.6139, 0.8233], ["O", 0.5585, 0.1977, 0.604], ["O", 0.998, 0.2449, 0.929], ["Ca", 0.5508, 0.2489, 0.7046], ["O", 0.0011, 0.3522, 0.7284], ["B", 0.5795, 0.1877, 0.5783], ["B", 0.9312, 0.5896, 0.9553], ["Ca", 0.64, 0.1185, 0.9369], ["B", 0.1234, 0.1354, 0.7858], ["O", 0.3139, 0.8249, 0.6646], ["B", 0.183, 0.7835, 0.6534], ["O", 0.6558, 0.3138, 0.5646], ["O", 0.6059, 0.2455, 0.6504], ["Ca", 0.2923, 0.0055, 0.6016], ["O", 0.1359, 0.7063, 0.8964], ["O", 0.383, 0.5544, 0.6044], ["O", 0.4311, 0.6745, 0.8719], ["O", 0.0552, 0.7967, 0.8619], ["B", 0.1539, 0.1568, 0.5738], ["O", 0.1878, 0.0098, 0.8368], ["B", 0.9601, 0.1464, 0.779], ["O", 0.6692, 0.454, 0.6755], ["B", 0.3589, 0.0193, 0.9055], ["Ca", 0.7221, 0.9206, 0.6411], ["O", 0.5058, 0.4585, 0.9689]]}, "definitions": "The barrier for holes is the channel's valence edge less the insulator's, and that for electrons is the insulator's conduction edge less the channel's. By our own rule, the glass's valence edge passes over one filled level for every 20 anions, which in oxides usually puts it 0.2 to 0.7 eV under the highest, and with nitrogen can put it further. Its conduction edge passes over up to as many empty levels that are spread over fewer than ten atoms.", "run_times": ["r²SCAN and HSE06 on the channel's crystal (8 atoms): 8 s on 16 vCPUs (Intel Xeon).", "melt, quench and vibrations of the glass with PET-MAD, 6 runs (132 atoms): 2,603 to 2,771 s each on 4 vCPUs (AMD EPYC).", "r²SCAN relaxation of the glass in the DFT code, 6 runs (132 atoms): 469 to 1,040 s each on 16 vCPUs (Intel Xeon).", "levels of the glass in the DFT code, once with HSE06 and twice with dielectric-dependent PBE0, 6 runs (132 atoms): 248 to 482 s each on 16 vCPUs (AMD EPYC, Intel Xeon).", "melt and quench of the insulator on the channel with PET-MAD, 10 runs (300 atoms): 703 to 1,943 s each on 16 vCPUs (AMD EPYC, Intel Xeon).", "r²SCAN relaxation of the stack in the DFT code, 10 runs (396 atoms): 259 to 639 s each on 16 vCPUs (AMD EPYC, Intel Xeon)."]}